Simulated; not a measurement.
{"material": "amorphous Al₀.₇Ba₀.₃O₁.₃₅ on 4H-SiC", "family": "amorphous insulators on GaN and silicon carbide", "design": {"channel": "4H-SiC", "host": "Al", "guest": "Ba", "share": 0.3, "nitrogen": 0}, "what": "one periodic stack of amorphous Al₀.₇Ba₀.₃O₁.₃₅ and 4H-SiC(0001), with two interfaces", "formula": "Al30Ba13C120H24O70Si120", "method": "Quenched from the melt with the learned potential PET-MAD, and partly relaxed in r²SCAN with the channel's inner planes held. The barriers use this stack's line-up, HSE06 edges for the channel, and dielectric-dependent PBE0 edges for the vibrating glass. The channel is two mirrored halves, whose backs are capped with hydrogen and face each other across a gap.", "check_against_measurements": {"summary": "Barriers for holes were compared with 18 photoemission values from three groups, mostly of simple oxides on GaN. A change of insulator within one group's values was 0.63 eV off, against 1.03 eV for predicting no change, but among the metal oxides alone it was hardly better than predicting no change. Barriers for electrons failed the same check (1.6 eV off, no better than no change), and oxynitrides, the interface's own dipole and the other properties are unchecked.", "properties": {"barrier for holes": {"bar": "missed, with an error in a change of 0.63 eV, where 0.5 was allowed and predicting no change gives 1.03", "least_change_taken_as_resolved": "0.65 eV"}}, "failed": {"barrier for electrons": "an error in a change of 1.63 eV, against a bar of 0.50 and 1.60 for predicting no change"}}, "known_limit": "Against 12 measured cases on GaN and SiC, ten of this method's conduction edges were within about 0.8 eV, as often high as low. MgO's was about 3 eV too low, and that of an oxide of Al and Ti 1.5 eV too high. So a change in the barrier for electrons between insulators was no better than predicting none.", "caveats": ["By our own rule, a cell is partly crystallised if its cations' strongest Bragg peak is over half a perfect crystal's. Glassy ones have 0.15 to 0.4 of it, and some lie between.", "The hybrid's gaps of these glasses can miss those of real films by about 2 eV either way. Silica's is 9.9 eV against a measured 8.9 (Afanas'ev and Stesmans, 2000), and MgO's barriers on GaN are 2.3 eV for holes and 0.1 for electrons, against a measured 1.2 and 2.8 (Supardan and colleagues, 2019)."], "against_photoemission": "This very pair wasn't compared. In the check's Al₂O₃ on 4H-SiC, the insulator's conduction edge over the channel's valence edge is 0.82 eV below one group's measured value, and the barrier for holes is 0.71 eV above one group's measured value. This design may miss by another amount.", "quench_ps": 13.8, "partly_crystallised": false, "strongest_bragg_peak_of_the_cations": 0.279, "barriers_ev": {"electrons": 1.356, "holes": 2.149}, "r2scan_gap_at_one_k_point_ev": 0.84, "largest_force_left_ev_angstrom": 0.113, "structure_from_learned_potential": {"lattice_angstrom": [[9.228, 5.328, 0.0], [-9.228, 5.328, 0.0], [0.0, 0.0, 46.884]], "sites_fractional": [["Si", 0.0029, 0.5021, 0.5835], ["Si", 0.1709, 0.8344, 0.5852], ["Si", 0.9995, 0.9997, 0.5856], ["Si", 0.1673, 0.3312, 0.5847], ["Si", 0.3332, 0.6671, 0.5842], ["Si", 0.3292, 0.1662, 0.5862], ["Si", 0.5003, 0.4987, 0.5856], ["Si", 0.668, 0.8252, 0.585], ["Si", 0.5033, 0.0006, 0.585], ["Si", 0.67, 0.3311, 0.5844], ["Si", 0.8332, 0.6605, 0.5855], ["Si", 0.8351, 0.1636, 0.584], ["C", 0.168, 0.6683, 0.5707], ["C", 0.3354, 0.0018, 0.572], ["C", 0.1653, 0.1644, 0.5708], ["C", 0.3342, 0.4996, 0.5718], ["C", 0.5029, 0.8326, 0.5716], ["C", 0.5, 0.3309, 0.5728], ["C", 0.668, 0.6612, 0.5709], ["C", 0.8325, 0.9962, 0.5717], ["C", 0.6684, 0.1648, 0.5709], ["C", 0.8344, 0.4987, 0.5706], ["C", 0.0004, 0.8312, 0.5731], ["C", 0.0014, 0.333, 0.571], ["Si", 0.1668, 0.6672, 0.5306], ["Si", 0.3336, 0.0006, 0.5313], ["Si", 0.1664, 0.1661, 0.5309], ["Si", 0.3336, 0.5, 0.5312], ["Si", 0.5007, 0.8334, 0.5311], ["Si", 0.4997, 0.3328, 0.5315], ["Si", 0.6668, 0.6654, 0.5309], ["Si", 0.8331, 0.9993, 0.5311], ["Si", 0.6667, 0.1661, 0.5307], ["Si", 0.8331, 0.5, 0.5306], ["Si", 1.0, 0.8329, 0.5316], ["Si", 0.0003, 0.3332, 0.5308], ["C", 0.1667, 0.5, 0.5175], ["C", 0.3333, 0.8333, 0.5175], ["C", 0.1667, 1.0, 0.5175], ["C", 0.3333, 0.3333, 0.5175], ["C", 0.5, 0.6667, 0.5175], ["C", 0.5, 0.1667, 0.5175], ["C", 0.6667, 0.5, 0.5175], ["C", 0.8333, 0.8333, 0.5175], ["C", 0.6667, 1.0, 0.5175], ["C", 0.8333, 0.3333, 0.5175], ["C", 0.0, 0.6667, 0.5175], ["C", 0.0, 0.1667, 0.5175], ["Si", 0.1667, 0.5, 0.4771], ["Si", 0.3333, 0.8333, 0.4771], ["Si", 0.1667, 1.0, 0.4771], ["Si", 0.3333, 0.3333, 0.4771], ["Si", 0.5, 0.6667, 0.4771], ["Si", 0.5, 0.1667, 0.4771], ["Si", 0.6667, 0.5, 0.4771], ["Si", 0.8333, 0.8333, 0.4771], ["Si", 0.6667, 1.0, 0.4771], ["Si", 0.8333, 0.3333, 0.4771], ["Si", 0.0, 0.6667, 0.4771], ["Si", 0.0, 0.1667, 0.4771], ["C", 0.1667, 0.6667, 0.4636], ["C", 0.3333, 0.0, 0.4636], ["C", 0.1667, 0.1667, 0.4636], ["C", 0.3333, 0.5, 0.4636], ["C", 0.5, 0.8333, 0.4636], ["C", 0.5, 0.3333, 0.4636], ["C", 0.6667, 0.6667, 0.4636], ["C", 0.8333, 0.0, 0.4636], ["C", 0.6667, 0.1667, 0.4636], ["C", 0.8333, 0.5, 0.4636], ["C", 0.0, 0.8333, 0.4636], ["C", 0.0, 0.3333, 0.4636], ["Si", 0.1667, 0.6667, 0.4234], ["Si", 0.3333, 0.0, 0.4234], ["Si", 0.1667, 0.1667, 0.4234], ["Si", 0.3333, 0.5, 0.4234], ["Si", 0.5, 0.8333, 0.4234], ["Si", 0.5, 0.3333, 0.4234], ["Si", 0.6667, 0.6667, 0.4234], ["Si", 0.8333, 0.0, 0.4234], ["Si", 0.6667, 0.1667, 0.4234], ["Si", 0.8333, 0.5, 0.4234], ["Si", 0.0, 0.8333, 0.4234], ["Si", 0.0, 0.3333, 0.4234], ["C", 1.0, 0.5, 0.4101], ["C", 0.1667, 0.8333, 0.4101], ["C", 0.0, 0.0, 0.4101], ["C", 0.1667, 0.3333, 0.4101], ["C", 0.3333, 0.6667, 0.4101], ["C", 0.3333, 0.1667, 0.4101], ["C", 0.5, 0.5, 0.4101], ["C", 0.6667, 0.8333, 0.4101], ["C", 0.5, 1.0, 0.4101], ["C", 0.6667, 0.3333, 0.4101], ["C", 0.8333, 0.6667, 0.4101], ["C", 0.8333, 0.1667, 0.4101], ["Si", 1.0, 0.5, 0.3697], ["Si", 0.1667, 0.8333, 0.3697], ["Si", 0.0, 0.0, 0.3697], ["Si", 0.1667, 0.3333, 0.3697], ["Si", 0.3333, 0.6667, 0.3697], ["Si", 0.3333, 0.1667, 0.3697], ["Si", 0.5, 0.5, 0.3697], ["Si", 0.6667, 0.8333, 0.3697], ["Si", 0.5, 1.0, 0.3697], ["Si", 0.6667, 0.3333, 0.3697], ["Si", 0.8333, 0.6667, 0.3697], ["Si", 0.8333, 0.1667, 0.3697], ["C", 0.1667, 0.6667, 0.3562], ["C", 0.3333, 0.0, 0.3562], ["C", 0.1667, 0.1667, 0.3562], ["C", 0.3333, 0.5, 0.3562], ["C", 0.5, 0.8333, 0.3562], ["C", 0.5, 0.3333, 0.3562], ["C", 0.6667, 0.6667, 0.3562], ["C", 0.8333, 0.0, 0.3562], ["C", 0.6667, 0.1667, 0.3562], ["C", 0.8333, 0.5, 0.3562], ["C", 0.0, 0.8333, 0.3562], ["C", 0.0, 0.3333, 0.3562], ["H", 0.1667, 0.6667, 0.3334], ["H", 0.3333, 0.0, 0.3334], ["H", 0.1667, 0.1667, 0.3334], ["H", 0.3333, 0.5, 0.3334], ["H", 0.5, 0.8333, 0.3334], ["H", 0.5, 0.3333, 0.3334], ["H", 0.6667, 0.6667, 0.3334], ["H", 0.8333, 0.0, 0.3334], ["H", 0.6667, 0.1667, 0.3334], ["H", 0.8333, 0.5, 0.3334], ["H", 0.0, 0.8333, 0.3334], ["H", 0.0, 0.3333, 0.3334], ["Si", 0.0016, 0.5072, 0.9992], ["Si", 0.1651, 0.8397, 0.0011], ["Si", 0.0002, 0.0033, 0.9994], ["Si", 0.1639, 0.3332, 0.9959], ["Si", 0.3288, 0.6693, 0.9986], ["Si", 0.3353, 0.1705, 0.9984], ["Si", 0.5006, 0.5056, 0.9976], ["Si", 0.6584, 0.8344, 0.0017], ["Si", 0.4939, 0.9981, 0.9968], ["Si", 0.6635, 0.337, 0.0073], ["Si", 0.8294, 0.6735, 0.9996], ["Si", 0.8345, 0.1704, 0.0072], ["C", 0.1639, 0.6694, 0.014], ["C", 0.3343, 0.0043, 0.0132], ["C", 0.166, 0.1693, 0.0121], ["C", 0.3304, 0.501, 0.0112], ["C", 0.4942, 0.8352, 0.0134], ["C", 0.4987, 0.3377, 0.0138], ["C", 0.6642, 0.6698, 0.0141], ["C", 0.8321, 0.0026, 0.0139], ["C", 0.6642, 0.1679, 0.0124], ["C", 0.8324, 0.5045, 0.0121], ["C", 0.9966, 0.8362, 0.0139], ["C", 0.9997, 0.3389, 0.0127], ["Si", 0.1669, 0.6673, 0.0537], ["Si", 0.3332, 0.0002, 0.0532], ["Si", 0.167, 0.1671, 0.0527], ["Si", 0.333, 0.5002, 0.0523], ["Si", 0.4975, 0.8326, 0.0534], ["Si", 0.499, 0.3343, 0.0542], ["Si", 0.6656, 0.667, 0.0537], ["Si", 0.8338, 0.0, 0.0545], ["Si", 0.6652, 0.1657, 0.0546], ["Si", 0.8339, 0.5021, 0.0541], ["Si", 0.9997, 0.8344, 0.0537], ["Si", 0.0016, 0.3351, 0.0539], ["C", 0.1667, 0.5, 0.067], ["C", 0.3333, 0.8333, 0.067], ["C", 0.1667, 1.0, 0.067], ["C", 0.3333, 0.3333, 0.067], ["C", 0.5, 0.6667, 0.067], ["C", 0.5, 0.1667, 0.067], ["C", 0.6667, 0.5, 0.067], ["C", 0.8333, 0.8333, 0.067], ["C", 0.6667, 1.0, 0.067], ["C", 0.8333, 0.3333, 0.067], ["C", 0.0, 0.6667, 0.067], ["C", 0.0, 0.1667, 0.067], ["Si", 0.1667, 0.5, 0.1074], ["Si", 0.3333, 0.8333, 0.1074], ["Si", 0.1667, 1.0, 0.1074], ["Si", 0.3333, 0.3333, 0.1074], ["Si", 0.5, 0.6667, 0.1074], ["Si", 0.5, 0.1667, 0.1074], ["Si", 0.6667, 0.5, 0.1074], ["Si", 0.8333, 0.8333, 0.1074], ["Si", 0.6667, 1.0, 0.1074], ["Si", 0.8333, 0.3333, 0.1074], ["Si", 0.0, 0.6667, 0.1074], ["Si", 0.0, 0.1667, 0.1074], ["C", 0.1667, 0.6667, 0.1209], ["C", 0.3333, 0.0, 0.1209], ["C", 0.1667, 0.1667, 0.1209], ["C", 0.3333, 0.5, 0.1209], ["C", 0.5, 0.8333, 0.1209], ["C", 0.5, 0.3333, 0.1209], ["C", 0.6667, 0.6667, 0.1209], ["C", 0.8333, 0.0, 0.1209], ["C", 0.6667, 0.1667, 0.1209], ["C", 0.8333, 0.5, 0.1209], ["C", 0.0, 0.8333, 0.1209], ["C", 0.0, 0.3333, 0.1209], ["Si", 0.1667, 0.6667, 0.1611], ["Si", 0.3333, 0.0, 0.1611], ["Si", 0.1667, 0.1667, 0.1611], ["Si", 0.3333, 0.5, 0.1611], ["Si", 0.5, 0.8333, 0.1611], ["Si", 0.5, 0.3333, 0.1611], ["Si", 0.6667, 0.6667, 0.1611], ["Si", 0.8333, 0.0, 0.1611], ["Si", 0.6667, 0.1667, 0.1611], ["Si", 0.8333, 0.5, 0.1611], ["Si", 0.0, 0.8333, 0.1611], ["Si", 0.0, 0.3333, 0.1611], ["C", 1.0, 0.5, 0.1744], ["C", 0.1667, 0.8333, 0.1744], ["C", 0.0, 0.0, 0.1744], ["C", 0.1667, 0.3333, 0.1744], ["C", 0.3333, 0.6667, 0.1744], ["C", 0.3333, 0.1667, 0.1744], ["C", 0.5, 0.5, 0.1744], ["C", 0.6667, 0.8333, 0.1744], ["C", 0.5, 1.0, 0.1744], ["C", 0.6667, 0.3333, 0.1744], ["C", 0.8333, 0.6667, 0.1744], ["C", 0.8333, 0.1667, 0.1744], ["Si", 1.0, 0.5, 0.2148], ["Si", 0.1667, 0.8333, 0.2148], ["Si", 0.0, 0.0, 0.2148], ["Si", 0.1667, 0.3333, 0.2148], ["Si", 0.3333, 0.6667, 0.2148], ["Si", 0.3333, 0.1667, 0.2148], ["Si", 0.5, 0.5, 0.2148], ["Si", 0.6667, 0.8333, 0.2148], ["Si", 0.5, 1.0, 0.2148], ["Si", 0.6667, 0.3333, 0.2148], ["Si", 0.8333, 0.6667, 0.2148], ["Si", 0.8333, 0.1667, 0.2148], ["C", 0.1667, 0.6667, 0.2283], ["C", 0.3333, 0.0, 0.2283], ["C", 0.1667, 0.1667, 0.2283], ["C", 0.3333, 0.5, 0.2283], ["C", 0.5, 0.8333, 0.2283], ["C", 0.5, 0.3333, 0.2283], ["C", 0.6667, 0.6667, 0.2283], ["C", 0.8333, 0.0, 0.2283], ["C", 0.6667, 0.1667, 0.2283], ["C", 0.8333, 0.5, 0.2283], ["C", 0.0, 0.8333, 0.2283], ["C", 0.0, 0.3333, 0.2283], ["H", 0.1667, 0.6667, 0.2511], ["H", 0.3333, 0.0, 0.2511], ["H", 0.1667, 0.1667, 0.2511], ["H", 0.3333, 0.5, 0.2511], ["H", 0.5, 0.8333, 0.2511], ["H", 0.5, 0.3333, 0.2511], ["H", 0.6667, 0.6667, 0.2511], ["H", 0.8333, 0.0, 0.2511], ["H", 0.6667, 0.1667, 0.2511], ["H", 0.8333, 0.5, 0.2511], ["H", 0.0, 0.8333, 0.2511], ["H", 0.0, 0.3333, 0.2511], ["Al", 0.7773, 0.675, 0.7543], ["O", 0.8214, 0.6442, 0.6215], ["O", 0.5982, 0.1856, 0.8146], ["O", 0.3095, 0.1685, 0.6212], ["O", 0.8019, 0.6267, 0.8426], ["Al", 0.8539, 0.3323, 0.6317], ["Al", 0.8923, 0.8104, 0.8491], ["O", 0.1588, 0.8372, 0.9666], ["O", 0.1565, 0.4024, 0.8725], ["O", 0.9797, 0.841, 0.8844], ["O", 0.1724, 0.5201, 0.8094], ["O", 0.2945, 0.0156, 0.7687], ["Al", 0.8325, 0.4306, 0.7624], ["O", 0.7592, 0.825, 0.9177], ["O", 0.0017, 0.7132, 0.6688], ["Ba", 0.6461, 0.506, 0.9209], ["Al", 0.1469, 0.1623, 0.6382], ["O", 0.3671, 0.8822, 0.8125], ["O", 0.3404, 0.7858, 0.7242], ["O", 0.7468, 0.3086, 0.735], ["O", 0.2159, 0.8745, 0.8636], ["O", 0.4521, 0.4784, 0.7103], ["Ba", 0.0984, 0.1154, 0.7886], ["Ba", 0.5424, 0.3989, 0.8167], ["O", 0.888, 0.3204, 0.784], ["Al", 0.1402, 0.8711, 0.6543], ["O", 0.5785, 0.061, 0.7657], ["Ba", 0.4532, 0.7674, 0.7702], ["O", 0.891, 0.5658, 0.8985], ["O", 0.8622, 0.3908, 0.6663], ["O", 0.1098, 0.238, 0.6717], ["Al", 0.8383, 0.5063, 0.8631], ["Al", 0.6382, 0.1769, 0.8519], ["Al", 0.4324, 0.8803, 0.6945], ["O", 0.1522, 0.0307, 0.6674], ["Al", 0.0831, 0.4438, 0.7775], ["O", 0.678, 0.7674, 0.7499], ["Al", 0.3715, 0.8393, 0.6383], ["O", 0.3121, 0.6813, 0.9641], ["O", 0.6493, 0.7063, 0.6729], ["Al", 0.1594, 0.6896, 0.9506], ["O", 0.5006, 0.9973, 0.6202], ["Al", 0.1138, 0.223, 0.8687], ["O", 0.9991, 0.1206, 0.8993], ["O", 0.8587, 0.0898, 0.755], ["Al", 0.8363, 0.071, 0.8405], ["O", 0.8248, 0.6856, 0.9649], ["O", 0.9241, 0.993, 0.7074], ["Al", 0.3469, 0.1571, 0.7449], ["Al", 0.7568, 0.1259, 0.7814], ["Al", 0.596, 0.1349, 0.7307], ["O", 0.6924, 0.3279, 0.6191], ["Al", 0.2102, 0.026, 0.8479], ["O", 0.398, 0.3202, 0.7644], ["Al", 0.8438, 0.9309, 0.7412], ["O", 0.0319, 0.5809, 0.855], ["O", 0.1781, 0.7255, 0.9147], ["O", 0.0098, 0.5255, 0.9645], ["O", 0.1324, 0.3215, 0.9627], ["O", 0.5176, 0.5074, 0.9641], ["Al", 0.0996, 0.1046, 0.6952], ["O", 0.3548, 0.1862, 0.9651], ["Al", 0.3718, 0.8669, 0.8502], ["Ba", 0.0003, 0.3552, 0.9182], ["Al", 0.86, 0.5545, 0.6548], ["O", 0.9424, 0.8495, 0.7587], ["Al", 0.6384, 0.5745, 0.6971], ["O", 0.3368, 0.6957, 0.8589], ["Ba", 0.5028, 0.2132, 0.6621], ["O", 0.1911, 0.8386, 0.6205], ["O", 0.1697, 0.3219, 0.6194], ["O", 0.508, 0.0146, 0.8686], ["Ba", 0.7513, 0.9711, 0.6616], ["O", 0.453, 0.1536, 0.7182], ["O", 0.9766, 0.9854, 0.9648], ["O", 0.8396, 0.1729, 0.6193], ["O", 0.0245, 0.5492, 0.7566], ["O", 0.4635, 0.7989, 0.6653], ["O", 0.668, 0.3499, 0.8638], ["Ba", 0.095, 0.7715, 0.7217], ["O", 0.7998, 0.1836, 0.8613], ["Ba", 0.5003, 0.8589, 0.9195], ["O", 0.0037, 0.0111, 0.6205], ["Ba", 0.3295, 0.52, 0.6605], ["O", 0.6668, 0.8437, 0.9675], ["Al", 0.4261, 0.0565, 0.7981], ["O", 0.6071, 0.0366, 0.7014], ["O", 0.8018, 0.9055, 0.8592], ["Al", 0.3248, 0.3797, 0.7371], ["O", 0.6783, 0.4984, 0.6658], ["O", 0.3291, 0.1229, 0.8204], ["O", 0.5077, 0.5074, 0.6207], ["O", 0.7691, 0.5398, 0.7779], ["O", 0.6753, 0.8008, 0.6192], ["Al", 0.0703, 0.722, 0.8855], ["Al", 0.18, 0.5391, 0.848], ["O", 0.7772, 0.6072, 0.7209], ["Ba", 0.2068, 0.0545, 0.9256], ["O", 0.0419, 0.9178, 0.8282], ["Al", 0.8126, 0.8368, 0.9526], ["O", 0.9922, 0.4981, 0.6184], ["O", 0.2134, 0.1844, 0.7253], ["O", 0.7462, 0.0124, 0.8086], ["O", 0.2376, 0.161, 0.8726], ["O", 0.0256, 0.1647, 0.8362], ["O", 0.1904, 0.4106, 0.7528], ["Al", 0.6651, 0.6432, 0.6387], ["O", 0.3081, 0.9035, 0.6698], ["Al", 0.8853, 0.9372, 0.893], ["Ba", 0.076, 0.73, 0.8024], ["Ba", 0.9519, 0.299, 0.7111], ["O", 0.3258, 0.6785, 0.6187], ["O", 0.5075, 0.0049, 0.9632]]}, "structure_after_r2scan": {"lattice_angstrom": [[9.228, 5.328, 0.0], [-9.228, 5.328, 0.0], [0.0, 0.0, 46.884]], "sites_fractional": [["Si", 0.0006, 0.501, 0.5836], ["Si", 0.1703, 0.8336, 0.5847], ["Si", 0.9991, 0.9995, 0.5853], ["Si", 0.1668, 0.3307, 0.5848], ["Si", 0.3322, 0.6659, 0.584], ["Si", 0.329, 0.1653, 0.586], ["Si", 0.4996, 0.4978, 0.5854], ["Si", 0.6673, 0.8244, 0.5848], ["Si", 0.5027, 0.0, 0.5845], ["Si", 0.6691, 0.3301, 0.5841], ["Si", 0.8326, 0.6607, 0.585], ["Si", 0.8338, 0.1618, 0.5836], ["C", 0.1665, 0.6666, 0.5707], ["C", 0.3347, 0.0011, 0.5717], ["C", 0.1653, 0.1643, 0.5707], ["C", 0.3334, 0.4988, 0.5718], ["C", 0.5022, 0.8317, 0.5715], ["C", 0.4996, 0.3303, 0.5727], ["C", 0.6672, 0.6606, 0.5707], ["C", 0.8318, 0.9951, 0.5714], ["C", 0.6677, 0.164, 0.5706], ["C", 0.8334, 0.4982, 0.5704], ["C", 0.0001, 0.8311, 0.5729], ["C", 0.0007, 0.3324, 0.5712], ["Si", 0.1664, 0.6667, 0.5307], ["Si", 0.3335, 0.0006, 0.5312], ["Si", 0.1664, 0.1661, 0.531], ["Si", 0.3335, 0.4998, 0.5312], ["Si", 0.5008, 0.8332, 0.5312], ["Si", 0.4997, 0.3326, 0.5315], ["Si", 0.6667, 0.6652, 0.5309], ["Si", 0.8329, 0.999, 0.531], ["Si", 0.6666, 0.1659, 0.5307], ["Si", 0.833, 0.4998, 0.5306], ["Si", 1.0, 0.8329, 0.5315], ["Si", 0.0003, 0.3332, 0.5309], ["C", 0.1667, 0.5, 0.5175], ["C", 0.3333, 0.8333, 0.5175], ["C", 0.1667, 1.0, 0.5175], ["C", 0.3333, 0.3333, 0.5175], ["C", 0.5, 0.6667, 0.5175], ["C", 0.5, 0.1667, 0.5175], ["C", 0.6667, 0.5, 0.5175], ["C", 0.8333, 0.8333, 0.5175], ["C", 0.6667, 1.0, 0.5175], ["C", 0.8333, 0.3333, 0.5175], ["C", 0.0, 0.6667, 0.5175], ["C", 0.0, 0.1667, 0.5175], ["Si", 0.1667, 0.5, 0.4771], ["Si", 0.3333, 0.8333, 0.4771], ["Si", 0.1667, 1.0, 0.4771], ["Si", 0.3333, 0.3333, 0.4771], ["Si", 0.5, 0.6667, 0.4771], ["Si", 0.5, 0.1667, 0.4771], ["Si", 0.6667, 0.5, 0.4771], ["Si", 0.8333, 0.8333, 0.4771], ["Si", 0.6667, 1.0, 0.4771], ["Si", 0.8333, 0.3333, 0.4771], ["Si", 0.0, 0.6667, 0.4771], ["Si", 0.0, 0.1667, 0.4771], ["C", 0.1667, 0.6667, 0.4636], ["C", 0.3333, 0.0, 0.4636], ["C", 0.1667, 0.1667, 0.4636], ["C", 0.3333, 0.5, 0.4636], ["C", 0.5, 0.8333, 0.4636], ["C", 0.5, 0.3333, 0.4636], ["C", 0.6667, 0.6667, 0.4636], ["C", 0.8333, 0.0, 0.4636], ["C", 0.6667, 0.1667, 0.4636], ["C", 0.8333, 0.5, 0.4636], ["C", 0.0, 0.8333, 0.4636], ["C", 0.0, 0.3333, 0.4636], ["Si", 0.1667, 0.6667, 0.4234], ["Si", 0.3333, 0.0, 0.4234], ["Si", 0.1667, 0.1667, 0.4234], ["Si", 0.3333, 0.5, 0.4234], ["Si", 0.5, 0.8333, 0.4234], ["Si", 0.5, 0.3333, 0.4234], ["Si", 0.6667, 0.6667, 0.4234], ["Si", 0.8333, 0.0, 0.4234], ["Si", 0.6667, 0.1667, 0.4234], ["Si", 0.8333, 0.5, 0.4234], ["Si", 0.0, 0.8333, 0.4234], ["Si", 0.0, 0.3333, 0.4234], ["C", 1.0, 0.5, 0.4101], ["C", 0.1667, 0.8333, 0.4101], ["C", 0.0, 0.0, 0.4101], ["C", 0.1667, 0.3333, 0.4101], ["C", 0.3333, 0.6667, 0.4101], ["C", 0.3333, 0.1667, 0.4101], ["C", 0.5, 0.5, 0.4101], ["C", 0.6667, 0.8333, 0.4101], ["C", 0.5, 1.0, 0.4101], ["C", 0.6667, 0.3333, 0.4101], ["C", 0.8333, 0.6667, 0.4101], ["C", 0.8333, 0.1667, 0.4101], ["Si", 1.0, 0.5, 0.3697], ["Si", 0.1667, 0.8333, 0.3697], ["Si", 0.0, 0.0, 0.3697], ["Si", 0.1667, 0.3333, 0.3697], ["Si", 0.3333, 0.6667, 0.3697], ["Si", 0.3333, 0.1667, 0.3697], ["Si", 0.5, 0.5, 0.3697], ["Si", 0.6667, 0.8333, 0.3697], ["Si", 0.5, 1.0, 0.3697], ["Si", 0.6667, 0.3333, 0.3697], ["Si", 0.8333, 0.6667, 0.3697], ["Si", 0.8333, 0.1667, 0.3697], ["C", 0.1667, 0.6667, 0.3562], ["C", 0.3333, 0.0, 0.3562], ["C", 0.1667, 0.1667, 0.3562], ["C", 0.3333, 0.5, 0.3562], ["C", 0.5, 0.8333, 0.3562], ["C", 0.5, 0.3333, 0.3562], ["C", 0.6667, 0.6667, 0.3562], ["C", 0.8333, 0.0, 0.3562], ["C", 0.6667, 0.1667, 0.3562], ["C", 0.8333, 0.5, 0.3562], ["C", 0.0, 0.8333, 0.3562], ["C", 0.0, 0.3333, 0.3562], ["H", 0.1667, 0.6667, 0.3334], ["H", 0.3333, 0.0, 0.3334], ["H", 0.1667, 0.1667, 0.3334], ["H", 0.3333, 0.5, 0.3334], ["H", 0.5, 0.8333, 0.3334], ["H", 0.5, 0.3333, 0.3334], ["H", 0.6667, 0.6667, 0.3334], ["H", 0.8333, 0.0, 0.3334], ["H", 0.6667, 0.1667, 0.3334], ["H", 0.8333, 0.5, 0.3334], ["H", 0.0, 0.8333, 0.3334], ["H", 0.0, 0.3333, 0.3334], ["Si", 0.0018, 0.5046, 0.999], ["Si", 0.1658, 0.8373, 0.0008], ["Si", 0.0028, 0.0031, 0.9994], ["Si", 0.1646, 0.3324, 0.9959], ["Si", 0.3308, 0.6675, 0.9988], ["Si", 0.3355, 0.1695, 0.9983], ["Si", 0.5024, 0.5048, 0.9972], ["Si", 0.6606, 0.834, 0.0012], ["Si", 0.4956, 0.998, 0.9964], ["Si", 0.6636, 0.3359, 0.0072], ["Si", 0.8312, 0.6725, 0.9998], ["Si", 0.8355, 0.1693, 0.0072], ["C", 0.1651, 0.668, 0.0138], ["C", 0.3346, 0.0027, 0.0128], ["C", 0.1673, 0.1691, 0.0122], ["C", 0.332, 0.5001, 0.0112], ["C", 0.4962, 0.8347, 0.013], ["C", 0.499, 0.3368, 0.0137], ["C", 0.6656, 0.6695, 0.0139], ["C", 0.8333, 0.0018, 0.0138], ["C", 0.6649, 0.167, 0.0124], ["C", 0.8332, 0.5033, 0.0121], ["C", 0.9988, 0.8356, 0.0139], ["C", 0.0004, 0.3377, 0.0128], ["Si", 0.1669, 0.6669, 0.0535], ["Si", 0.3332, 0.9996, 0.0529], ["Si", 0.1671, 0.1668, 0.0526], ["Si", 0.3335, 0.4999, 0.0521], ["Si", 0.4978, 0.8324, 0.0531], ["Si", 0.499, 0.3342, 0.0541], ["Si", 0.6656, 0.6669, 0.0535], ["Si", 0.8341, 0.9999, 0.0544], ["Si", 0.6651, 0.1655, 0.0547], ["Si", 0.8338, 0.5016, 0.0541], ["Si", 0.0001, 0.8344, 0.0536], ["Si", 0.0016, 0.3348, 0.0539], ["C", 0.1667, 0.5, 0.067], ["C", 0.3333, 0.8333, 0.067], ["C", 0.1667, 1.0, 0.067], ["C", 0.3333, 0.3333, 0.067], ["C", 0.5, 0.6667, 0.067], ["C", 0.5, 0.1667, 0.067], ["C", 0.6667, 0.5, 0.067], ["C", 0.8333, 0.8333, 0.067], ["C", 0.6667, 1.0, 0.067], ["C", 0.8333, 0.3333, 0.067], ["C", 0.0, 0.6667, 0.067], ["C", 0.0, 0.1667, 0.067], ["Si", 0.1667, 0.5, 0.1074], ["Si", 0.3333, 0.8333, 0.1074], ["Si", 0.1667, 1.0, 0.1074], ["Si", 0.3333, 0.3333, 0.1074], ["Si", 0.5, 0.6667, 0.1074], ["Si", 0.5, 0.1667, 0.1074], ["Si", 0.6667, 0.5, 0.1074], ["Si", 0.8333, 0.8333, 0.1074], ["Si", 0.6667, 1.0, 0.1074], ["Si", 0.8333, 0.3333, 0.1074], ["Si", 0.0, 0.6667, 0.1074], ["Si", 0.0, 0.1667, 0.1074], ["C", 0.1667, 0.6667, 0.1209], ["C", 0.3333, 0.0, 0.1209], ["C", 0.1667, 0.1667, 0.1209], ["C", 0.3333, 0.5, 0.1209], ["C", 0.5, 0.8333, 0.1209], ["C", 0.5, 0.3333, 0.1209], ["C", 0.6667, 0.6667, 0.1209], ["C", 0.8333, 0.0, 0.1209], ["C", 0.6667, 0.1667, 0.1209], ["C", 0.8333, 0.5, 0.1209], ["C", 0.0, 0.8333, 0.1209], ["C", 0.0, 0.3333, 0.1209], ["Si", 0.1667, 0.6667, 0.1611], ["Si", 0.3333, 0.0, 0.1611], ["Si", 0.1667, 0.1667, 0.1611], ["Si", 0.3333, 0.5, 0.1611], ["Si", 0.5, 0.8333, 0.1611], ["Si", 0.5, 0.3333, 0.1611], ["Si", 0.6667, 0.6667, 0.1611], ["Si", 0.8333, 0.0, 0.1611], ["Si", 0.6667, 0.1667, 0.1611], ["Si", 0.8333, 0.5, 0.1611], ["Si", 0.0, 0.8333, 0.1611], ["Si", 0.0, 0.3333, 0.1611], ["C", 1.0, 0.5, 0.1744], ["C", 0.1667, 0.8333, 0.1744], ["C", 0.0, 0.0, 0.1744], ["C", 0.1667, 0.3333, 0.1744], ["C", 0.3333, 0.6667, 0.1744], ["C", 0.3333, 0.1667, 0.1744], ["C", 0.5, 0.5, 0.1744], ["C", 0.6667, 0.8333, 0.1744], ["C", 0.5, 1.0, 0.1744], ["C", 0.6667, 0.3333, 0.1744], ["C", 0.8333, 0.6667, 0.1744], ["C", 0.8333, 0.1667, 0.1744], ["Si", 1.0, 0.5, 0.2148], ["Si", 0.1667, 0.8333, 0.2148], ["Si", 0.0, 0.0, 0.2148], ["Si", 0.1667, 0.3333, 0.2148], ["Si", 0.3333, 0.6667, 0.2148], ["Si", 0.3333, 0.1667, 0.2148], ["Si", 0.5, 0.5, 0.2148], ["Si", 0.6667, 0.8333, 0.2148], ["Si", 0.5, 1.0, 0.2148], ["Si", 0.6667, 0.3333, 0.2148], ["Si", 0.8333, 0.6667, 0.2148], ["Si", 0.8333, 0.1667, 0.2148], ["C", 0.1667, 0.6667, 0.2283], ["C", 0.3333, 0.0, 0.2283], ["C", 0.1667, 0.1667, 0.2283], ["C", 0.3333, 0.5, 0.2283], ["C", 0.5, 0.8333, 0.2283], ["C", 0.5, 0.3333, 0.2283], ["C", 0.6667, 0.6667, 0.2283], ["C", 0.8333, 0.0, 0.2283], ["C", 0.6667, 0.1667, 0.2283], ["C", 0.8333, 0.5, 0.2283], ["C", 0.0, 0.8333, 0.2283], ["C", 0.0, 0.3333, 0.2283], ["H", 0.1667, 0.6667, 0.2511], ["H", 0.3333, 0.0, 0.2511], ["H", 0.1667, 0.1667, 0.2511], ["H", 0.3333, 0.5, 0.2511], ["H", 0.5, 0.8333, 0.2511], ["H", 0.5, 0.3333, 0.2511], ["H", 0.6667, 0.6667, 0.2511], ["H", 0.8333, 0.0, 0.2511], ["H", 0.6667, 0.1667, 0.2511], ["H", 0.8333, 0.5, 0.2511], ["H", 0.0, 0.8333, 0.2511], ["H", 0.0, 0.3333, 0.2511], ["Al", 0.7824, 0.6735, 0.7538], ["O", 0.8214, 0.6435, 0.6209], ["O", 0.6298, 0.1645, 0.8129], ["O", 0.3098, 0.1671, 0.6211], ["O", 0.8313, 0.621, 0.8418], ["Al", 0.8504, 0.325, 0.6316], ["Al", 0.9174, 0.8041, 0.849], ["O", 0.1598, 0.8296, 0.9661], ["O", 0.1844, 0.3948, 0.8727], ["O", 0.9989, 0.8306, 0.8848], ["O", 0.1809, 0.5098, 0.8092], ["O", 0.294, 0.9965, 0.7692], ["Al", 0.8429, 0.4277, 0.762], ["O", 0.7721, 0.8182, 0.9173], ["O", 0.0057, 0.7044, 0.668], ["Ba", 0.666, 0.509, 0.9219], ["Al", 0.1482, 0.1611, 0.638], ["O", 0.383, 0.865, 0.8115], ["O", 0.3341, 0.7704, 0.7214], ["O", 0.7472, 0.3014, 0.7358], ["O", 0.2344, 0.861, 0.8626], ["O", 0.4569, 0.4682, 0.7103], ["Ba", 0.0975, 0.1022, 0.7879], ["Ba", 0.5651, 0.3868, 0.8156], ["O", 0.8951, 0.3192, 0.7846], ["Al", 0.1412, 0.8655, 0.6539], ["O", 0.574, 0.047, 0.7662], ["Ba", 0.4443, 0.7445, 0.7658], ["O", 0.9056, 0.5539, 0.8983], ["O", 0.8593, 0.3816, 0.6663], ["O", 0.1185, 0.2364, 0.6721], ["Al", 0.8573, 0.4951, 0.8627], ["Al", 0.6612, 0.1632, 0.8514], ["Al", 0.4353, 0.8784, 0.6937], ["O", 0.146, 0.0208, 0.6671], ["Al", 0.0893, 0.4333, 0.7773], ["O", 0.6777, 0.7605, 0.7493], ["Al", 0.3743, 0.8396, 0.6376], ["O", 0.3155, 0.6773, 0.9642], ["O", 0.6472, 0.6996, 0.6727], ["Al", 0.1613, 0.6812, 0.9507], ["O", 0.5007, 0.998, 0.6196], ["Al", 0.1419, 0.2148, 0.8696], ["O", 0.0234, 0.1104, 0.8993], ["O", 0.8461, 0.0859, 0.755], ["Al", 0.8643, 0.0672, 0.8415], ["O", 0.8295, 0.6845, 0.965], ["O", 0.9259, 0.9965, 0.708], ["Al", 0.3485, 0.1391, 0.7453], ["Al", 0.7534, 0.1238, 0.7853], ["Al", 0.6017, 0.1252, 0.7313], ["O", 0.6917, 0.3255, 0.6188], ["Al", 0.2383, 0.0194, 0.8473], ["O", 0.4041, 0.3041, 0.7643], ["Al", 0.8398, 0.9304, 0.7417], ["O", 0.0516, 0.5678, 0.8559], ["O", 0.1934, 0.7208, 0.915], ["O", 0.0087, 0.5194, 0.9641], ["O", 0.1327, 0.3218, 0.9628], ["O", 0.522, 0.5075, 0.9636], ["Al", 0.102, 0.0989, 0.6953], ["O", 0.3549, 0.1846, 0.9649], ["Al", 0.3908, 0.8525, 0.8492], ["Ba", 0.0124, 0.3459, 0.9165], ["Al", 0.8627, 0.5486, 0.6531], ["O", 0.943, 0.8501, 0.7581], ["Al", 0.6427, 0.5697, 0.6966], ["O", 0.3571, 0.6819, 0.8582], ["Ba", 0.5038, 0.2111, 0.6619], ["O", 0.1921, 0.8378, 0.6199], ["O", 0.1693, 0.3207, 0.6194], ["O", 0.5276, 0.001, 0.8673], ["Ba", 0.7552, 0.9664, 0.6612], ["O", 0.4532, 0.1341, 0.7184], ["O", 0.9818, 0.9848, 0.9648], ["O", 0.8371, 0.1678, 0.6189], ["O", 0.0355, 0.5419, 0.7557], ["O", 0.4699, 0.8024, 0.6641], ["O", 0.6888, 0.3377, 0.8612], ["Ba", 0.093, 0.7667, 0.7207], ["O", 0.8229, 0.1748, 0.8629], ["Ba", 0.5036, 0.844, 0.9205], ["O", 0.0036, 0.0119, 0.6201], ["Ba", 0.3314, 0.5216, 0.6606], ["O", 0.6728, 0.8445, 0.9668], ["Al", 0.4429, 0.0387, 0.7963], ["O", 0.6131, 0.0264, 0.7023], ["O", 0.826, 0.898, 0.8589], ["Al", 0.3316, 0.3657, 0.7372], ["O", 0.6823, 0.4959, 0.665], ["O", 0.3632, 0.1143, 0.8204], ["O", 0.5067, 0.5058, 0.6205], ["O", 0.7814, 0.5395, 0.7769], ["O", 0.6754, 0.7982, 0.6189], ["Al", 0.0873, 0.7115, 0.8852], ["Al", 0.1971, 0.5271, 0.8479], ["O", 0.7841, 0.6076, 0.7201], ["Ba", 0.2239, 0.0374, 0.9254], ["O", 0.0672, 0.9142, 0.8282], ["Al", 0.8196, 0.8366, 0.9526], ["O", 0.9848, 0.4952, 0.6187], ["O", 0.2185, 0.1715, 0.7252], ["O", 0.7823, 0.0153, 0.8091], ["O", 0.2655, 0.1526, 0.8725], ["O", 0.0529, 0.1607, 0.8373], ["O", 0.198, 0.3987, 0.7531], ["Al", 0.6651, 0.6394, 0.6384], ["O", 0.3107, 0.9022, 0.6691], ["Al", 0.9043, 0.9277, 0.8933], ["Ba", 0.093, 0.7238, 0.8015], ["Ba", 0.9514, 0.288, 0.7111], ["O", 0.3252, 0.6772, 0.6185], ["O", 0.5129, 0.0073, 0.9627]]}, "definitions": "The barrier for holes is the channel's valence edge less the insulator's, and that for electrons is the insulator's conduction edge less the channel's. By our own rule, the glass's valence edge passes over one filled level for every 20 anions, which in oxides usually puts it 0.2 to 0.7 eV under the highest, and with nitrogen can put it further. Its conduction edge passes over up to as many empty levels that are spread over fewer than ten atoms.", "run_times": ["r²SCAN and HSE06 on the channel's crystal (8 atoms): 8 s on 16 vCPUs (Intel Xeon).", "melt, quench and vibrations of the glass with PET-MAD, 6 runs (113 atoms): 2,068 to 2,404 s each on 4 vCPUs (AMD EPYC).", "r²SCAN relaxation of the glass in the DFT code, 6 runs (113 atoms): 82 to 566 s each on 16 vCPUs (AMD EPYC, Intel Xeon).", "levels of the glass in the DFT code, once with HSE06 and twice with dielectric-dependent PBE0, 6 runs (113 atoms): 191 to 812 s each on 16 vCPUs (AMD EPYC, Intel Xeon).", "melt and quench of the insulator on the channel with PET-MAD, 10 runs (281 atoms): 620 to 1,746 s each on 16 vCPUs (AMD EPYC, Intel Xeon).", "r²SCAN relaxation of the stack in the DFT code, 10 runs (377 atoms): 196 to 502 s each on 16 vCPUs (Intel Xeon)."]}